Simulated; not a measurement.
{"formula": "Sc4As3S", "space_group": "Cmmm", "property": "Raman spectrum", "method": {"name": "harmonic modes at Γ, from force constants by perturbation theory in r²SCAN", "program": "The DFT code, with our own scripts for the modes and their symmetries", "known_error": "In our tests on 8 metals, half of 23 measured Raman lines were met within 2.1%, but three were 13 to 15% off."}, "notes": ["Only a few kinds of bond are examined in naming a mode's motion, so it may also stretch others.", "The lines' areas aren't calculated.", "The k-points can move a metal's low modes far: in our tests a denser mesh raised one by half in one metal, and made a large imaginary one real in another."], "caution": "Some of these results are doubtful; see the notes after them.", "structure": {"cell": {"a": 7.663, "b": 10.818, "c": 3.827}, "sites": [["Sc", "4g", 0.2505, 0, 0], ["Sc", "4j", 0, 0.2499, 0.5], ["As", "2c", 0.5, 0, 0.5], ["As", "4e", 0.25, 0.25, 0], ["S", "2d", 0, 0, 0.5]], "relaxed_in": "r²SCAN", "starting_structure": "a calculated one from the Alexandria database"}, "values": {"lines_allowed_by_symmetry": 6, "strongest_line_cm-1": null, "strongest_line_percent_of_area": null, "strongest_line_efficiency_1e-9_per_cm_per_sr": null, "total_efficiency_1e-9_per_cm_per_sr": null, "lines": [{"frequency_cm-1": 173, "symmetry": "B2g", "kinetic_energy_and_motion": "Sc 100%"}, {"frequency_cm-1": 174, "symmetry": "Ag", "kinetic_energy_and_motion": "Sc 100%"}, {"frequency_cm-1": 196, "symmetry": "B3g", "kinetic_energy_and_motion": "Sc 100%; stretches Sc–As"}, {"frequency_cm-1": 199, "symmetry": "B1g", "kinetic_energy_and_motion": "Sc 100%; stretches Sc–As"}, {"frequency_cm-1": 268, "symmetry": "Ag", "kinetic_energy_and_motion": "Sc 100%"}, {"frequency_cm-1": 288, "symmetry": "B1g", "kinetic_energy_and_motion": "Sc 100%; stretches Sc–As"}], "optical_modes_by_where_symmetry_allows_them": {"Raman": "2Ag + 2B1g + B2g + B3g", "infrared": "4B1u + 5B2u + 5B3u", "neither Raman nor infrared": "Au"}}, "ground_state": {"method": "r²SCAN", "program": "dft", "energy_above_hull_meV_per_atom": 3, "magnetic_order": "none"}, "notes_on_the_results": {"notes": ["In r²SCAN the crystal has no gap, so any laser would be in resonance.", "A separate calculation of its harmonic spectrum, by frozen waves, found no imaginary mode at its own wavevectors."]}, "run_times": {"this_property": ["r²SCAN DFPT Γ-point phonons with their ground state (8 atoms, 600 k-points): 8.7 min on 16 vCPUs (AMD EPYC)."]}}